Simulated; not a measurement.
{"formula": "Sr2PtO3", "space_group": "Immm", "property": "dielectric response", "method": {"name": "r²SCAN perturbation theory, at 0 K", "program": "dft", "known_error": "In our tests against measurements, in r²SCAN, electronic permittivities over 5, in transition metals' compounds, were typically 16% too high (12 crystals)."}, "notes": ["In our tests on crystals that have gaps under 1.5 eV and no Pb or Bi, the electronic permittivity was up to 40% off.", "The indices and the reflectance, at normal incidence, hold well below the gap and above the vibrations, and the polarisability is by Clausius and Mossotti's relation. A single permittivity is a mean over directions, and the single index and the reflectance follow from the mean electronic permittivity. The principal indices are listed lowest first, and the birefringence is their spread.", "Tensors have x along a and y in the plane of a and b, and a Born tensor is that of the atom at its site's listed position, with a row for each direction of the field. An element's sites are numbered in the structure's order.", "The listed frequencies are harmonic, at Γ and transverse, with each degenerate set given once, and a negative one is imaginary. Stability away from Γ wasn't calculated.", "The values leave out spin–orbit coupling."], "caution": "Some of these results are doubtful; see the notes after them.", "structure": {"cell": {"a": 3.579, "b": 4.001, "c": 12.78}, "sites": [["Sr", "4i", 0, 0, 0.3532], ["Pt", "2a", 0, 0, 0], ["O", "2d", 0.5, 0, 0.5], ["O", "4i", 0, 0, 0.1611]], "relaxed_in": "r²SCAN", "starting_structure": "a calculated one, made by putting other elements into a structure from the Materials Project or the Crystallography Open Database and relaxing it with the learned potential PET-OMat"}, "values": {"static_permittivity": null, "electronic_permittivity": 5.07, "ionic_permittivity": null, "refractive_index": 2.25, "principal_refractive_indices": [2.217, 2.217, 2.32], "birefringence": 0.103, "reflectance_below_the_gap": 0.148, "electronic_polarisability_Å3_per_formula_unit": 12.6, "static_permittivity_tensor": null, "electronic_permittivity_tensor": [[4.91, 0, 0], [0, 5.38, 0], [0, 0, 4.92]], "born_charges_e": [{"site": "Sr", "mean": 2.65, "tensor": [[2.62, 0, 0], [0, 2.51, 0], [0, 0, 2.82]]}, {"site": "Pt", "mean": 1.31, "tensor": [[-1.31, 0, 0], [0, 3.06, 0], [0, 0, 2.18]]}, {"site": "O1", "mean": -2.33, "tensor": [[-0.93, 0, 0], [0, -4.78, 0], [0, 0, -1.28]]}, {"site": "O2", "mean": -2.14, "tensor": [[-1.5, 0, 0], [0, -1.65, 0], [0, 0, -3.27]]}], "infrared_active_frequencies_cm-1": [-172, 101, 116, 159, 185, 250, 304, 477, 645], "permittivity_that_each_adds": null, "other_optical_frequencies_cm-1": [116, 118, 188, 209, 252, 582], "highest_polar_longitudinal_frequency_cm-1": 762}, "ground_state": {"method": "r²SCAN", "program": "dft", "energy_above_hull_meV_per_atom": 22, "magnetic_order": "none"}, "notes_on_the_results": {"notes": ["The least direct gap is only 1.24 eV in r²SCAN, whose gaps are usually too narrow, so the electronic permittivity and the figures that grow with it may be too large. In our tests r²SCAN's ε∞ was 7% above measurement in GaAs, but 29% in Cu₂O, whose band edge has d states.", "The static permittivity is too unsure to count as a result. A vibration at Γ is imaginary, at 172i cm⁻¹, so in r²SCAN the crystal would distort, unless zero-point motion or heat holds it. The ions' response holds only at a minimum. Moving the atoms along the vibration at 172i cm⁻¹ would lower the space group to Imm2. From the electrons and the real vibrations alone, the static permittivity would be 11.6 along a, 16.4 along b and 13.2 along c, with a mean of 13.7.", "The lowest optical vibration's kinetic energy is 71% O and 22% Pt, and the highest one's 92% O.", "By site, the lowest vibration's kinetic energy is 70% O1 and 22% Pt.", "The structure's symmetry forbids piezoelectricity.", "The remaining notes are on the crystal's structure and ground state.", "The crystal's relaxation began in space group Imm2 with 6 atoms in the primitive cell, and ended within 0.03 Å of the higher symmetry of space group Immm.", "In our tests on compounds of Rh, Ir, Pd, Pt or Au with oxygen or a halogen, so narrow a gap in r²SCAN was typically 45 to 65% narrower than HSE06's, which may itself be too wide."]}, "run_times": {"this_property": ["r²SCAN DFPT Γ-point phonons, permittivity and Born charges with their ground state (6 atoms, 243 k-points, further k-points of its own for the field's response): 88 s on 16 vCPUs (Intel Xeon)."]}}